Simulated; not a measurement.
{"material": "amorphous Hf₆₄Al₃₆ oxynitride with 12% N", "family": "amorphous high-κ oxides", "design": {"base": "Al", "second": "Hf", "second_percent": 64, "third": null, "third_percent": 0, "fourth": null, "fourth_percent": 0, "nitrogen": 12}, "nominal_atomic_percent": {"Al": 13.25, "Hf": 23.56, "N": 7.58, "O": 55.61}, "method": "One cell of this glass, which learned potentials quenched from the melt and DFT then relaxed. One cell's values scatter about the glass's. Springs kept the hot anions from pairing. So fast a quench leaves more disorder than a real glass has, and the composition may really crystallise or unmix. VASP then calculated the cells in r²SCAN+rVV10 at one k-point, without spin. A cell counts as relaxed if no force is over 0.15 eV/Å. A learned potential proposes how the ions follow a strain or a field, and directions in which it slides are pinned. That can leave one cell's modulus a fifth too high. The moduli are Voigt's averages, an upper bound. Neighbours are counted within 1.32 times the cation's usual distance to its three nearest anions, and their means are over the cations. The mean bond length averages each kind of bond's median. The formation energy is from the elements' crystals and molecules, whose runs had their own cutoff and k-meshes, with no correction. The electrons' responses are plain r²SCAN's. The spectrum is of independent electrons on a finer mesh, with the empty bands raised by HSE06's shift. Tauc's line is fitted where α is 30,000 to 200,000 per cm, and no gap is given where it ends well below the cells' lowest transitions. The index is at 633 nm, from ε∞ in a finite field, with that spectrum's dispersion.", "check_against_measurements": {"summary": "Against measurements on dense films and bulk glasses of oxides and oxynitrides, this method's mean error, and its root-mean-square error in a change, were: density 1% low and 5% (45 cases); Young's modulus 18% low and 21% (29 cases); index 1% high and 3% (34 cases); dielectric constant κ 3% low and 37% (76 cases); Tauc gap 13% low and 23% (31 cases, and 1 with no value). Over amorphous materials of all sorts, they were 1% high and 2% for 50 bond lengths, and 1% high and 13% for 53 coordination numbers. No formation energy or thermal conductivity was compared.", "properties": {"density": {"bar": "met", "least_change_taken_as_resolved": "12%"}, "Young's modulus": {"bar": "missed, with an error in a change of 21% (23% among films), against a bar of 11% and 64% for predicting no change", "least_change_taken_as_resolved": "26%"}, "refractive index": {"bar": "missed, with an error in a change of 4.1% among films, against a bar of 3.5% and 19% for predicting no change", "least_change_taken_as_resolved": "7%"}, "dielectric constant κ": {"bar": "missed, with an error in a change of 37% (45% among films), against a bar of 15% and 90% for predicting no change", "least_change_taken_as_resolved": "57%"}, "Tauc gap": {"bar": "missed, with an error in a change of 23%, against a bar of 9% and 39% for predicting no change", "least_change_taken_as_resolved": "26%"}, "mean bond length": {"bar": "missed, with an error in a change of 2.7% among films, against a bar of 2% and 22% for predicting no change", "least_change_taken_as_resolved": "4%"}, "mean coordination number": {"bar": "missed, with an error in a change of 13% (15% among films), against a bar of 10% and 69% for predicting no change", "least_change_taken_as_resolved": "17%"}}}, "atoms_in_the_cell": {"Al": 14, "Hf": 24, "N": 8, "O": 57}, "density_g_per_cm3": 7.914, "youngs_modulus_gpa": 180.158, "mean_coordination": 5.763, "mean_bond_length_angstrom": 2.043, "formation_energy_ev_per_atom": -3.295, "bulk_modulus_gpa": 156.239, "shear_modulus_gpa": 68.877, "failures": [], "structure_from_the_learned_potential": {"cubic_cell_side_angstrom": 10.613, "positions_angstrom": {"Al": [[9.192, 4.069, 9.395], [0.074, 0.17, 5.74], [0.034, 9.599, 1.024], [2.634, 10.182, 7.179], [2.296, 10.164, 2.706], [0.001, 1.652, 3.042], [3.537, 5.32, 9.69], [8.011, 2.042, 4.518], [9.845, 9.168, 3.788], [2.135, 3.549, 2.236], [7.335, 8.353, 9.214], [9.843, 6.69, 0.022], [8.536, 1.637, 7.634], [10.159, 3.32, 5.561]], "Hf": [[7.814, 0.056, 1.398], [3.36, 1.271, 0.162], [1.282, 5.615, 7.877], [2.401, 8.564, 10.088], [4.179, 3.297, 7.624], [9.753, 6.841, 5.837], [5.704, 0.008, 3.934], [10.145, 9.039, 8.329], [1.99, 5.331, 4.839], [6.59, 2.336, 10.164], [7.622, 9.309, 6.036], [5.176, 0.045, 8.287], [2.571, 1.863, 5.105], [7.469, 7.389, 2.506], [6.745, 5.326, 7.64], [5.1, 9.244, 1.064], [4.255, 7.646, 5.695], [9.269, 4.358, 2.207], [6.432, 5.087, 4.684], [1.301, 7.079, 2.244], [5.365, 2.703, 2.523], [6.35, 5.541, 0.042], [4.332, 6.318, 2.426], [10.465, 1.76, 10.525]], "N": [[9.551, 3.013, 3.781], [0.306, 4.924, 6.168], [4.132, 9.868, 9.889], [5.829, 7.231, 1.24], [7.423, 4.184, 9.193], [3.527, 2.66, 1.589], [0.625, 7.938, 0.384], [5.653, 0.941, 1.075]], "O": [[7.291, 1.179, 3.018], [8.071, 5.572, 6.071], [0.609, 2.853, 1.704], [1.881, 10.468, 5.672], [2.351, 5.342, 2.414], [3.99, 9.101, 7.14], [6.592, 9.351, 2.594], [5.82, 6.899, 3.795], [0.429, 6.586, 4.123], [2.559, 4.207, 8.721], [2.639, 6.755, 9.268], [8.58, 7.981, 7.196], [9.771, 0.336, 4.192], [7.193, 0.557, 5.38], [4.32, 5.28, 0.606], [6.874, 1.363, 8.266], [3.013, 3.616, 6.078], [1.562, 9.558, 8.409], [3.689, 1.112, 7.118], [3.125, 7.076, 4.04], [5.738, 9.096, 5.255], [6.916, 9.388, 10.593], [8.392, 8.129, 4.404], [1.7, 1.82, 9.882], [1.679, 1.026, 3.397], [2.725, 6.327, 6.476], [9.087, 8.928, 2.036], [0.873, 9.059, 2.907], [5.542, 6.375, 6.282], [6.744, 3.229, 4.117], [7.963, 5.536, 3.301], [9.992, 0.626, 1.67], [1.98, 10.32, 0.945], [6.667, 9.368, 7.88], [9.011, 7.983, 9.632], [8.209, 1.314, 10.54], [4.661, 2.016, 9.283], [3.181, 7.842, 1.326], [0.605, 1.919, 5.917], [10.512, 5.79, 1.586], [10.359, 8.957, 5.542], [9.378, 0.058, 7.171], [9.291, 3.501, 0.432], [4.789, 4.586, 3.407], [4.458, 1.573, 4.189], [8.215, 6.185, 0.801], [8.628, 2.614, 6.185], [6.532, 6.835, 9.045], [4.012, 9.804, 2.9], [0.334, 7.334, 7.505], [6.507, 3.726, 1.123], [4.975, 4.858, 8.807], [10.3, 5.441, 9.334], [9.714, 2.519, 8.68], [10.207, 10.321, 9.996], [5.792, 3.868, 6.562], [1.841, 3.471, 3.992]]}}, "structure_relaxed_by_dft": {"cubic_cell_side_angstrom": 10.606, "positions_angstrom": {"Al": [[9.189, 4.066, 9.376], [0.074, 0.174, 5.739], [0.042, 9.593, 1.02], [2.63, 10.168, 7.165], [2.294, 10.155, 2.701], [10.605, 1.65, 3.038], [3.532, 5.297, 9.687], [8.0, 2.046, 4.519], [9.841, 9.163, 3.795], [2.123, 3.545, 2.226], [7.328, 8.349, 9.219], [9.837, 6.685, 0.024], [8.527, 1.635, 7.631], [10.151, 3.316, 5.552]], "Hf": [[7.813, 0.056, 1.396], [3.349, 1.273, 0.16], [1.296, 5.609, 7.867], [2.401, 8.55, 10.074], [4.176, 3.296, 7.614], [9.756, 6.824, 5.831], [5.716, 0.009, 3.936], [10.14, 9.028, 8.315], [2.003, 5.316, 4.827], [6.577, 2.33, 10.164], [7.622, 9.308, 6.05], [5.169, 0.038, 8.275], [2.574, 1.862, 5.094], [7.47, 7.399, 2.516], [6.751, 5.334, 7.636], [5.092, 9.204, 1.07], [4.255, 7.641, 5.672], [9.233, 4.365, 2.195], [6.415, 5.087, 4.689], [1.297, 7.075, 2.249], [5.372, 2.699, 2.522], [6.339, 5.537, 0.04], [4.317, 6.308, 2.435], [10.453, 1.759, 10.514]], "N": [[9.539, 3.016, 3.77], [0.316, 4.919, 6.157], [4.13, 9.861, 9.892], [5.831, 7.221, 1.254], [7.414, 4.175, 9.183], [3.532, 2.667, 1.58], [0.625, 7.931, 0.374], [5.662, 0.98, 1.08]], "O": [[7.291, 1.174, 3.027], [8.077, 5.566, 6.068], [0.606, 2.837, 1.689], [1.881, 10.459, 5.659], [2.341, 5.332, 2.422], [3.994, 9.092, 7.136], [6.584, 9.351, 2.591], [5.791, 6.912, 3.816], [0.414, 6.594, 4.119], [2.566, 4.19, 8.709], [2.638, 6.737, 9.27], [8.58, 7.966, 7.183], [9.776, 0.339, 4.185], [7.197, 0.562, 5.379], [4.314, 5.286, 0.61], [6.874, 1.35, 8.268], [3.014, 3.629, 6.057], [1.56, 9.536, 8.393], [3.679, 1.11, 7.106], [3.102, 7.081, 4.025], [5.735, 9.105, 5.266], [6.908, 9.376, 10.597], [8.382, 8.135, 4.405], [1.7, 1.804, 9.851], [1.679, 1.027, 3.386], [2.733, 6.325, 6.462], [9.083, 8.914, 2.041], [0.868, 9.057, 2.9], [5.539, 6.383, 6.294], [6.741, 3.234, 4.112], [7.951, 5.55, 3.313], [9.978, 0.622, 1.667], [1.969, 10.303, 0.941], [6.672, 9.361, 7.89], [9.005, 7.973, 9.618], [8.204, 1.321, 10.538], [4.662, 2.0, 9.268], [3.177, 7.837, 1.324], [0.607, 1.92, 5.906], [10.504, 5.781, 1.586], [10.349, 8.959, 5.553], [9.364, 0.057, 7.169], [9.289, 3.508, 0.419], [4.767, 4.587, 3.438], [4.451, 1.564, 4.184], [8.212, 6.183, 0.806], [8.622, 2.611, 6.181], [6.523, 6.833, 9.045], [4.012, 9.806, 2.882], [0.34, 7.318, 7.497], [6.528, 3.738, 1.138], [4.976, 4.848, 8.809], [10.303, 5.435, 9.327], [9.708, 2.514, 8.667], [10.197, 10.311, 9.99], [5.785, 3.883, 6.548], [1.828, 3.458, 3.98]]}}, "run_times": ["melt and quench on the learned potential PET-MAD-S 1.6 (with VASP's single points, to correct its pressure), 6 runs (98 to 103 atoms): 4,922 to 8,462 s each on 4 vCPUs (AMD EPYC).", "r²SCAN+rVV10 relaxation in VASP, 6 runs (98 to 103 atoms): 516 to 900 s each on 16 vCPUs (AMD EPYC, Intel Xeon).", "r²SCAN response to a field in VASP, 4 runs (98 to 103 atoms): 1,099 to 1,693 s each on 16 vCPUs (AMD EPYC).", "r²SCAN+rVV10 force constants in VASP, 4 runs (98 to 103 atoms): 774 to 934 s each on 16 vCPUs (AMD EPYC).", "r²SCAN+rVV10 elastic constants in VASP, 6 runs (98 to 103 atoms): 1,136 to 2,426 s each on 16 vCPUs (AMD EPYC, Intel Xeon).", "HSE06 levels in VASP, 4 runs (98 to 103 atoms): 194 to 375 s each on 16 vCPUs (AMD EPYC).", "r²SCAN optical spectrum in VASP, 4 runs (98 to 103 atoms): 675 to 806 s each on 16 vCPUs (AMD EPYC)."]}